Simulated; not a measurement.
{"formula": "Ba2Pd3PtIn4", "space_group": "P-4m2", "property": "electric field gradients and quadrupole couplings", "method": {"name": "r²SCAN", "program": "our DFT code", "known_error": "These runs use's own PAW data, which differ from the ground state's."}, "notes": ["The gradients are for atoms at rest. Vzz is the tensor's principal value of largest size. A coupling is the size of eQVzz/h, for the isotope's tabulated quadrupole moment Q (Stone, IAEA, INDC(NDS)-0833, 2021). A site's number counts its element's sites in the structure's order.", "Spin–orbit coupling is left out, which can move the gradients at and beside Pt and In. In our tests it moved some heavy elements' by next to nothing, and Bi's in Bi₂Se₃ by over half.", "We haven't compared a gradient at Pt with measurement, so the known error doesn't cover it."], "caution": "Some of these results are doubtful; see the notes after them.", "structure": {"cell": {"a": 4.837, "c": 10.565}, "sites": [["Ba", "2g", 0, 0.5, 0.2352], ["Pd", "1a", 0, 0, 0], ["Pd", "2g", 0, 0.5, 0.6242], ["Pt", "1b", 0.5, 0.5, 0], ["In", "1c", 0.5, 0.5, 0.5], ["In", "1d", 0, 0, 0.5], ["In", "2g", 0, 0.5, 0.8823]], "relaxed_in": "r²SCAN", "starting_structure": "a calculated one from the Alexandria database"}, "values": {"sites": {"Ba": {"Vzz_1e21_V_per_m2": 1.58, "asymmetry": 0.14, "isotope": "137Ba", "quadrupole_coupling_size_MHz": 9.04, "highest_NQR_line_MHz": 4.53}, "Pd1": {"Vzz_1e21_V_per_m2": 8.64, "asymmetry": 0.0, "isotope": "105Pd", "quadrupole_coupling_size_MHz": 138, "highest_NQR_line_MHz": 41.4}, "Pd2": {"Vzz_1e21_V_per_m2": -3.12, "asymmetry": 0.07, "isotope": "105Pd", "quadrupole_coupling_size_MHz": 49.8, "highest_NQR_line_MHz": 14.9}, "Pt": {"Vzz_1e21_V_per_m2": 20.0, "asymmetry": 0.0, "Vzz_axis": "along c"}, "In1": {"Vzz_1e21_V_per_m2": 4.36, "asymmetry": 0.0, "isotope": "115In", "quadrupole_coupling_size_MHz": 81.3, "highest_NQR_line_MHz": 13.6}, "In2": {"Vzz_1e21_V_per_m2": 4.94, "asymmetry": 0.0, "isotope": "115In", "quadrupole_coupling_size_MHz": 92.3, "highest_NQR_line_MHz": 15.4}, "In3": {"Vzz_1e21_V_per_m2": 4.49, "asymmetry": 0.93, "isotope": "115In", "quadrupole_coupling_size_MHz": 83.8, "highest_NQR_line_MHz": 12.9}}}, "ground_state": {"method": "r²SCAN", "program": "our DFT code", "energy_above_hull_meV_per_atom": 31, "magnetic_order": "none"}, "notes_on_the_results": {"notes": ["By Löwdin's projections in our DFT code, Pt's d orbitals hold 9.16 electrons, and dxy + dx²−y² − (dxz + dyz)/2 − dz² is −0.08, with z along the axis of Vzz. These counts move charge from anions to cations, so they compare only between sites with like neighbours, and to about 0.03 electron. A positive imbalance makes Vzz more positive, but uneven p orbitals, which aren't counted, often outweigh it.", "The gradient at Pd1, Pd2 and Pt is what is left of large parts that cancel. In our repeats of gradients over 0.3 × 10²¹ V/m² that passed our other checks, our DFT code's and VASP's sizes differed by over a quarter at 3 of 36 sites of Pd.", "At Ba, Pd1, Pd2, In1, In2 and In3, a coarser mesh of k-points may change the gradient by up to a quarter, or by 0.04 × 10²¹ V/m² where it is small.", "Where the asymmetry is near 1, Vzz's sign and axis say little."]}, "run_times": {"this_property": ["Our DFT code, r²SCAN single point with electric field gradients (10 atoms, 1,620 k-points): 2.6 min on 4 vCPUs (Intel Xeon).", "Our DFT code, r²SCAN single point with electric field gradients on a coarser k-mesh as a check (10 atoms, 768 k-points): 75 s on 4 vCPUs (Intel Xeon).", "Our DFT code, r²SCAN single point (10 atoms, 384 k-points): 47 s on 4 vCPUs (AMD EPYC).", "Together these used 18 vCPU-minutes."]}}